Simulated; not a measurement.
{"molecule": "Co(EtCp)H", "what": "The cross section and rate for the ionisation of (ethylcyclopentadienyl)hydridocobalt by electrons, with its polarisability, in the gas", "formula": "C7H10Co", "ligands": {"EtCp": "ethylcyclopentadienyl"}, "about": "Each species is calculated as one molecule in vacuum, in its lowest form found. Molecules are chosen to fill series, and some have never been made.", "series": ["The ions of M(EtCp)H, in the gas", "The ions of CoHX, in the gas", "The ions of Co(EtCp)X, in the gas", "The ions of Co(EtCp)₂₋ₙHₙ, in the gas"], "method": {"structure": "The lowest form found of the neutral, a quartet, from starts that the learned potential OrbMol-v2 proposed. It was relaxed in ωB97X-D3(BJ), in PySCF.", "cross_section": "The binary-encounter-Bethe (BEB) model of Kim and Rudd (Phys. Rev. A 50, 3954), a formula with no fitted constant, on the binding and kinetic energies of Hartree–Fock orbitals from PySCF 2.15.1. Those are in def2-TZVP. The level with the largest share (95%) of the orbital that ωB97X-D3(BJ)'s ion lacks is moved to ωB97M-V's vertical ionisation energy, as is any that lies above that, and the others keep Hartree–Fock's energies, which are often too deep. The rates depend strongly on those levels, so they're rougher than the peak. It's the total over all the ions that a collision gives, but leaves out excitation followed by autoionisation. Orbitals of like energies are listed together. Atoms beyond Ne have that basis uncontracted, and SBKJC core potentials, after Huo and Kim (Chem. Phys. Lett. 319, 576). Ionisation from those cores is left out.", "on_G₀W₀'s_levels": "The same sum, on ωB97X-D3(BJ)'s orbitals in that basis, with their binding energies from PySCF's G₀W₀ (density-fitted, by analytic continuation), and with no level moved. Each estimates a band of the photoelectron spectrum, without spin–orbit coupling, though beyond about 20 eV a real band often breaks up into satellites. Levels that DFT puts deeper than 40 eV only keep DFT's energies, and are marked so. A level's make-up is Löwdin's, in the free atoms' orbitals. Each spin has levels of its own, which only roughly stand for the ion's multiplets.", "dipole_and_polarisability": "ωB97M-V without its VV10 term, in PySCF, with all electrons in x2c-TZVPPall and diffuse functions. The polarisability is the electronic part alone, from the dipole in small static fields."}, "checks_against_measurements": ["On 1 measured peak cross section of a transition metal's compound, BEB on Hartree–Fock's levels is off by 0.30 Å² (2.0%), but that is too few to judge. BEB on G₀W₀'s levels is off by 9.7%.", "The rates, and the cross sections away from the peak, aren't checked.", "On 23 measured first photoelectron bands of transition metals' compounds (mostly closed shells), G₀W₀ is off by a mean of 0.25 eV (2.6%) and at most 0.7 eV, which passes the limit of 5% that was set beforehand. Their deeper levels aren't checked.", "On 16 measured polarisabilities (of hydrides, halides, three metallocenes and OsO4), ωB97M-V is off by a mean of 0.31 Å³ (3.6%), which passes the limit of 6% that was set beforehand, as do its trends. It had no case like this one, so this counts as unchecked."], "doubts": ["Some of these results are doubtful; see the notes after them."], "vertical_ionisation_energy_eV": {"ωB97M-V": 8.1, "PBE0-D3(BJ)": 8.0, "r²SCAN-D4": 7.82, "B2GP-PLYP-D3(BJ)": 8.23, "CCSD(T)": 8.16}, "Hartree–Fock_orbitals_[binding_eV,kinetic_eV,electrons]": [[8.4, 35.7, 1, "moved to the ionisation energy"], [8.7, 34.7, 1], [9.0, 32.8, 1], [9.3, 31.2, 1], [10.2, 20.3, 1], [10.9, 25.5, 1], [13.2, 34.4, 4], [13.6, 34.0, 1], [13.6, 38.5, 1], [14.2, 122.5, 1], [14.5, 36.5, 1], [14.5, 48.9, 1], [14.8, 157.8, 1], [15.0, 36.2, 4], [15.0, 75.3, 1], [15.3, 74.2, 1], [15.9, 35.8, 2], [16.7, 25.5, 1], [16.7, 31.5, 1], [17.5, 158.9, 1], [17.8, 213.8, 1], [18.6, 106.6, 1], [18.7, 34.4, 1], [19.3, 176.1, 2], [19.4, 211.5, 1], [19.8, 33.2, 1], [20.0, 73.1, 1], [20.4, 36.3, 1], [20.5, 42.4, 1], [23.0, 36.7, 2], [26.0, 41.0, 3], [26.4, 42.9, 1], [28.6, 36.5, 2], [32.2, 37.9, 2], [77.0, 114.0, 3], [86.9, 116.4, 3], [121.1, 60.1, 1], [129.4, 61.0, 1], [305.7, 435.9, 14]], "BEB_cross_section_Å²": {"10 eV": 0.454, "12 eV": 1.38, "15 eV": 3.05, "20 eV": 6.78, "30 eV": 12.5, "50 eV": 17.4, "70 eV": 18.6, "100 eV": 18.3, "200 eV": 14.9, "500 eV": 9.02, "1000 eV": 5.56}, "its_peak": {"eV": 78, "Å²": 18.6}, "BEB_rate_coefficient_for_Maxwellian_electrons_m³_per_s": {"kT = 2 eV": {"value": 6.9e-16, "with_the_methods'_highest_and_lowest_ionisation_energies": [6.8e-16, 7.4e-16]}, "kT = 3 eV": {"value": 4.6e-15, "with_the_methods'_highest_and_lowest_ionisation_energies": [4.6e-15, 4.8e-15]}, "kT = 5 eV": {"value": 2.6e-14, "with_the_methods'_highest_and_lowest_ionisation_energies": [2.6e-14, 2.7e-14]}, "kT = 10 eV": {"value": 1.3e-13, "with_the_methods'_highest_and_lowest_ionisation_energies": [1.3e-13, 1.3e-13]}}, "on_G₀W₀'s_levels": {"G₀W₀_levels_[binding_eV,kinetic_eV,electrons,make-up]": [[8.2, 52.0, 1, "74% C 2p"], [8.5, 51.1, 1, "91% C 2p"], [8.8, 42.0, 1, "70% C 2p"], [9.2, 44.3, 1, "86% C 2p"], [9.5, 93.9, 1, "41% Co 3d, 31% H 1s"], [9.6, 30.4, 1, "53% H 1s, 22% Co 4s"], [10.0, 170.3, 2, "80% Co 3d"], [11.8, 153.1, 1, "65% Co 3d, 26% C 2p"], [12.2, 59.5, 1, "62% C 2p, 23% H 1s"], [12.2, 119.8, 1, "46% Co 3d, 38% C 2p"], [12.2, 160.0, 1, "68% Co 3d, 24% C 2p"], [12.3, 36.6, 3, "64% C 2p, 32% H 1s"], [12.7, 121.5, 1, "44% Co 3d, 42% C 2p"], [12.8, 34.9, 1, "72% C 2p, 23% H 1s"], [13.0, 77.0, 1, "60% C 2p, 21% Co 3d"], [13.1, 110.7, 1, "41% Co 3d, 40% C 2p"], [13.2, 156.7, 1, "65% Co 3d, 26% C 2p"], [13.4, 36.2, 1, "77% C 2p, 20% H 1s"], [13.8, 30.3, 1, "78% C 2p"], [13.8, 35.2, 2, "72% C 2p, 24% H 1s"], [13.9, 61.3, 1, "64% C 2p"], [13.9, 72.5, 1, "55% C 2p, 23% Co 3d"], [13.9, 112.1, 1, "45% Co 3d, 38% C 2p"], [14.7, 30.8, 1, "71% C 2p, 21% H 1s"], [14.7, 51.3, 1, "61% C 2p"], [15.5, 25.4, 2, "70% C 2p, 22% H 1s"], [16.9, 34.5, 2, "61% C 2p, 21% H 1s"], [17.8, 32.8, 2, "52% C 2p, 26% H 1s"], [18.2, 36.6, 2, "50% C 2p, 24% C 2s"], [20.5, 36.9, 2, "38% C 2s, 31% C 2p"], [22.5, 41.8, 4, "54% C 2s, 29% C 2p"], [24.7, 37.3, 2, "60% C 2s, 20% C 2p"], [27.2, 38.5, 2, "65% C 2s, 24% C 2p"], [67.8, 113.9, 3, "100% Co 3p", "DFT's"], [71.9, 115.5, 3, "100% Co 3p", "DFT's"], [106.0, 59.9, 1, "98% Co 3s", "DFT's"], [109.8, 60.5, 1, "98% Co 3s", "DFT's"], [279.8, 435.5, 14, "99% C 1s", "DFT's"]], "BEB_cross_section_Å²": {"10 eV": 0.426, "12 eV": 1.31, "15 eV": 3.41, "20 eV": 7.65, "30 eV": 14.0, "50 eV": 19.5, "70 eV": 20.8, "100 eV": 20.6, "200 eV": 17.0, "500 eV": 10.4, "1000 eV": 6.43}, "its_peak": {"eV": 80, "Å²": 20.9}, "BEB_rate_coefficient_for_Maxwellian_electrons_m³_per_s": {"kT = 2 eV": 7.1e-16, "kT = 3 eV": 4.9e-15, "kT = 5 eV": 2.9e-14, "kT = 10 eV": 1.4e-13}, "agreement": "Its first level, at 8.19 eV, is 1% above ωB97M-V's vertical ionisation energy. Its peak is 12% above that on Hartree–Fock's levels, and its rate at kT = 3 eV is 7% above theirs."}, "in_ωB97M-V": {"dipole_moment_D": 1.7, "mean_polarisability_Å³": 15.8}, "atoms_in_ωB97X-D3(BJ)_Å": "Co 0.000 0.000 0.000; C -1.069 0.368 1.939; C -1.966 -0.381 1.127; C -3.334 0.066 0.680; C -3.703 -0.369 -0.739; C -1.325 -1.615 0.818; C -0.045 -1.634 1.448; C 0.115 -0.401 2.146; H -1.260 1.368 2.330; H -4.080 -0.327 1.394; H -3.385 1.163 0.760; H -3.729 -1.467 -0.830; H -4.699 0.009 -1.017; H -2.970 0.013 -1.466; H -1.738 -2.411 0.199; H 0.672 -2.455 1.419; H 0.977 -0.107 2.745; H -0.149 0.784 -1.360", "notes_on_the_results": {"doubts": ["In ωB97M-V, Co(EtCp)H⁺ at the neutral's structure is a mixture of spins (⟨S²⟩ is 2.55, against 2.00 for a pure triplet), and no energy is corrected for that."]}, "run_times": ["ωB97X-D3(BJ) relaxations of a neutral species, with its vibrations, and its single points in four functionals and with spin–orbit coupling, and its ions at that structure, its Hartree–Fock orbitals and its dipole in small fields, in PySCF (18 atoms): 2,908 s on 8 vCPUs (AMD EPYC).", "ωB97X-D3(BJ) single points of a neutral and its cation, with the neutral's Hartree–Fock orbitals and G0W0 levels, in PySCF (18 atoms): 359 s on 8 vCPUs (Intel Xeon)."]}